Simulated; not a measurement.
{"formula": "C16H38I2N4O2", "space_group": "P-1", "property": "band gap under pressure", "method": {"name": "r²SCAN+rVV10, from cells of slightly less and more volume with the shape and atoms relaxed, at 0 K", "program": "dft", "known_error": "In our tests of r²SCAN on nine mostly stiff crystals without moments, the gap's dE/d ln V was on average 1.0 eV from the measured one and its dE/dP 7 meV per GPa, though a soft crystal's error per GPa can be many times that."}, "notes": ["Its molecules, chains or layers are only weakly bound to one another, so the modulus, and any slope per GPa, is rough.", "The slopes leave out spin–orbit coupling, which can change them.", "The remaining notes are on the crystal's structure and ground state.", "In a crystal of molecules, the gap in r²SCAN+rVV10 was typically 35 to 45% narrower than by G₀W₀ in our tests.", "With spin–orbit coupling a gap in r²SCAN+rVV10 is usually too narrow, so it needn't be nearer the real one than the gap without."], "caution": "Some of these results are doubtful; see the notes after them.", "structure": {"cell": {"a": 8.445, "b": 8.52, "c": 8.604, "alpha": 76, "beta": 65.67, "gamma": 74.51}, "sites": [["C", "2i", 0.044, 0.3291, 0.2088], ["C", "2i", 0.1248, 0.6881, 0.6374], ["C", "2i", 0.218, 0.2812, 0.2389], ["C", "2i", 0.2211, 0.3866, 0.3573], ["C", "2i", 0.2501, 0.972, 0.2403], ["C", "2i", 0.2778, 0.8065, 0.3498], ["C", "2i", 0.2864, 0.5834, 0.6662], ["C", "2i", 0.3722, 0.2972, 0.0669], ["H", "2i", 0.0244, 0.768, 0.1361], ["H", "2i", 0.035, 0.4577, 0.1464], ["H", "2i", 0.0491, 0.2603, 0.1135], ["H", "2i", 0.1286, 0.9921, 0.2162], ["H", "2i", 0.1217, 0.3665, 0.4868], ["H", "2i", 0.1195, 0.1076, 0.4424], ["H", "2i", 0.1872, 0.8027, 0.9786], ["H", "2i", 0.1956, 0.5154, 0.3013], ["H", "2i", 0.2759, 0.5899, 0.7955], ["H", "2i", 0.2898, 0.4543, 0.6638], ["H", "2i", 0.3069, 0.7127, 0.2696], ["H", "2i", 0.3425, 0.0797, 0.3689], ["H", "2i", 0.3613, 0.9794, 0.1176], ["H", "2i", 0.3511, 0.3572, 0.3672], ["H", "2i", 0.3641, 0.2366, 0.9727], ["H", "2i", 0.3941, 0.7949, 0.381], ["H", "2i", 0.3668, 0.4282, 0.0162], ["H", "2i", 0.4091, 0.6188, 0.5715], ["H", "2i", 0.4984, 0.2467, 0.0835], ["O", "2i", 0.1442, 0.7148, 0.072], ["N", "2i", 0.1183, 0.7867, 0.5013], ["N", "2i", 0.2356, 0.1053, 0.3321], ["I", "2i", 0.2809, 0.045, 0.745]], "relaxed_in": "r²SCAN+rVV10", "starting_structure": "a measured one from the Crystallography Open Database"}, "values": {"gap_slope_with_pressure_meV_per_GPa": 58.7, "gap_slope_with_log_volume_eV": -0.78, "least_direct_gap_slope_with_log_volume_eV": -0.67, "hydrostatic_bulk_modulus_GPa": 13.2}, "ground_state": {"method": "r²SCAN+rVV10", "program": "dft", "energy_above_hull_meV_per_atom": 91, "band_gap_eV": 3.95, "band_gap_with_spin_orbit_eV": 3.76, "magnetic_order": "none"}, "notes_on_the_results": {"notes": ["With 2% less and more volume (steps of 0.02 in ln V), and the shape and atoms relaxed, the pressure changes by +0.29 and −0.24 GPa, which is a bulk modulus of 13.2 GPa. Each 1% of volume changes a by 0.26%, b by 0.33% and c by 0.43%, and the angles too.", "The r²SCAN+rVV10 gap changes by +15 meV when squeezed and by −16 meV when stretched, so dE/d ln V is −0.78 eV and dE/dP is 58.7 meV per GPa.", "The least direct gap changes by +13 meV when squeezed and by −14 meV when stretched, so its dE/d ln V is −0.67 eV and its dE/dP is 50.3 meV per GPa.", "A slope of under 1 eV in the volume is within the method's error, so even its sign is unsure."]}, "run_times": {"this_property": ["r²SCAN+rVV10 relaxation in a fixed cell, 11 runs (62 atoms, 80 k-points): from 33 s (1 step) to 3.9 min (10 steps) on 16 vCPUs (Intel Xeon), summing to 23 min.", "r²SCAN+rVV10 single point with band energies, 3 runs (62 atoms, 3×3×3 k-mesh, bands at 55 k-points): 16 to 36 s each on 16 vCPUs (Intel Xeon), summing to 83 s.", "Together these used 6.4 vCPU-hours."]}}